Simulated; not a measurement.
{"formula": "C16H12K2O6", "space_group": "P2_1/c", "property": "point defect", "of": {"defect": "S on O's site", "site": ["O", "4e", 0.4186, 0.2395, 0.4211]}, "method": {"name": "HSE06 supercell at one k-point, with the atoms held where r²SCAN+rVV10 left them after a search in PBEsol, and corrected for its size", "program": "VASP 6.6.1, with our DFT code for the band gap and the permittivities, and pydefect 0.10.1 for the correction"}, "notes": ["Charges from +2 to −2 were calculated, in a supercell of 216 atoms whose images lie 11.2 Å apart. There, at one mean-value k-point, away from Γ, VASP relaxed 17 defect structures with PBEsol, and then, with r²SCAN+rVV10, the best at each charge that the defect held. A relaxation stops, often at its first step in the second functional, once it is predicted to gain under 4 meV more in the first or 8 meV in the second, and that gain is counted. One that runs out of steps may have up to 50 meV left. The size correction (after Kumagai and Oba) uses a static permittivity of 3.1 to 4.4 by axis. Of three sites it is on the one that is lowest at a charge of 0, by 1.00 and 1.09 eV in PBEsol. Its other charges were started only there, and on another site its levels may differ.", "An electron that might trap itself beside it wasn't sought.", "The remaining notes are on the crystal's structure and ground state.", "The gap in r²SCAN+rVV10 is typically 20 to 30% too narrow, by our tests."], "caution": "Some of these results are doubtful; see the notes after them.", "values": {"stable_charges": null, "transition_levels": null}, "structure": {"cell": {"a": 18.119, "b": 3.916, "c": 11.206, "beta": 108.36}, "sites": [["K", "4e", 0.0613, 0.1816, 0.1496], ["H", "4e", 0.1917, 0.7118, 0.2439], ["H", "4e", 0.2321, 0.1177, 0.6132], ["H", "4e", 0.3221, 0.5962, 0.7471], ["H", "4e", 0.362, 0.1891, 0.1178], ["H", "4e", 0.4356, 0.6427, 0.5472], ["H", "4e", 0.492, 0.2308, 0.1055], ["C", "4e", 0.1225, 0.7137, 0.9236], ["C", "4e", 0.2022, 0.5956, 0.9281], ["C", "4e", 0.2288, 0.6548, 0.8255], ["C", "4e", 0.2515, 0.0712, 0.5326], ["C", "4e", 0.3015, 0.5457, 0.8263], ["C", "4e", 0.3249, 0.1822, 0.5353], ["C", "4e", 0.3492, 0.1301, 0.4304], ["C", "4e", 0.4678, 0.068, 0.0228], ["O", "4e", 0.0805, 0.6559, 0.3218], ["O", "4e", 0.1012, 0.674, 0.0197], ["O", "4e", 0.4186, 0.2395, 0.4211]], "relaxed_in": "r²SCAN+rVV10", "starting_structure": "a measured one from the Crystallography Open Database"}, "ground_state": {"method": "r²SCAN+rVV10", "program": "our DFT code", "energy_above_hull_meV_per_atom": 178, "magnetic_order": "none"}, "notes_on_the_results": {"notes": ["VASP then ran HSE06 on two of the defect's structures and on the perfect cell, with the atoms held. Those are the states that were stable in r²SCAN or might become so, and the hybrid hasn't tested any other charge. The valence-band top is the perfect cell's highest level, moved by r²SCAN's step from its k-point to the true top, and the gap of 4.7 eV is HSE06's by our DFT code.", "Its levels in HSE06 aren't settled, since not every run finished soundly.", "Counting from the valence-band top, the study from r²SCAN+rVV10's energies, in the same gap, has no level in the gap.", "These further numbers aren't settled. HSE06 has only a state at a charge of 0, and so no level."], "on_the_method": {"known_error": "This sort of defect wasn't checked systematically, but donors' levels deeper than 0.1 eV were 0.3 eV from measured ones on average, and anion vacancies' 0.5 eV."}}, "run_times": {"this_property": ["Our DFT code, r²SCAN single point, 2 runs (72 atoms): 9 s (18 k-points) and 20 s (60 k-points) on 16 vCPUs (AMD EPYC).", "Our DFT code, r²SCAN single point with band energies, 3 runs (72 atoms): from 15 s (18 k-points, bands at 11 k-points) to 22 s (18 k-points, bands at 37 k-points) on 16 vCPUs (AMD EPYC), summing to 52 s.", "Our DFT code, HSE06 single point with band energies (72 atoms, 10 k-points, bands at 1 k-point): 3.0 min on 32 vCPUs (AMD EPYC).", "Our DFT code, r²SCAN DFPT Γ-point phonons, permittivity and Born charges with their ground state (72 atoms, 18 k-points, further k-points of its own for the field's response): 4.6 min on 16 vCPUs (AMD EPYC).", "pydefect, finite-size charge corrections, 13 runs: 3 to 5 s each on 4 vCPUs, summing to 54 s.", "Its runs, timed or not, include those on the perfect crystal, and the semilocal search for the defect's structures."]}}